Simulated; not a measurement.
{"property": "hyperfine couplings of a paramagnetic defect, as ESR and ENDOR would see them", "host": "bixbyite In₂O₃", "formula": "In2O3", "defect": "an interstitial F next to an interstitial F", "symbol": "F_i–F_i", "charge": -1, "spin_S": "1/2", "method": "Every coupling is calculated by DFT, and not measured, in the plane-wave PAW program VASP 6.6.1 (a patched build), with the tensors as in Szász, Hornos, Marsman and Gali (Phys. Rev. B 88, 075202). Each is under its method's name: the screened hybrid HSE06; DD-PBE0, an unscreened hybrid with a share of 1/ε∞ = 0.232 of exact exchange (with ε∞ from r²SCAN in our DFT code); the meta-GGA r²SCAN; or the GGA PBEsol. With less exact exchange a trapped carrier tends to spread further. The cell has 160 sites, on r²SCAN's lattice from our DFT code, with the Γ point alone, a cutoff of 400 eV and the PAW files F, In_d and O. The starting structure and the spin came from an earlier search over sites, shapes and spins, in r²SCAN and HSE06 in our DFT code. HSE06 relaxed it at that spin, aiming at forces under 0.05 eV/Å. Each method was then made self-consistent at that one structure and spin, from HSE06's orbitals. The contact term includes VASP's perturbative term for the core's polarisation at F and O, which VASP finds with a GGA's potential in every method. It leaves out the frozen core's polarisation at In. The calculation is scalar-relativistic, with no spin–orbit coupling, and so has no g shift and no orbital term. It has no vibrations either. Nuclear spins, moments and abundances are from EasySpin's table, after Stone (IAEA INDC(NDS)-0658 and 0650).", "lab_check": "For nuclei other than transition-metal guests' own, the method passed its check against 73 measured couplings of 45 centres: HSE06's median error in a coupling's size was 7%, with 65 within 30%. DD-PBE0's was 7%, r²SCAN's 10% and PBEsol's 19%. HSE06's median error in 16 measured quadrupole couplings' sizes was 8%, and 58 of 71 centres had the point group of their source's model. Signs weren't checked, and many of the measured values were read from abstracts or from others' tables. Another 8 measured centres have no finished calculation.", "known_error": "In tests in HSE06 on a few centres, the largest coupling of the atom with the most spin changed by up to 7% in a cell twice as large (5 centres, in SiC, AlN, Si₃N₄ and HfO₂), by up to 3% with a higher cutoff and finer grids (9 centres), and by under 1% when relaxed further (10). In the first two of those tests, weaker couplings changed by up to 11% and 6%. All of those were at the Γ point. For five more centres in smaller cells of InGaZnO₄, In₂O₃ and ZnO, three of them at a mean-value point, the higher cutoff and finer grids changed none by over 4%. In narrower gaps the spin reaches further, and the errors are larger: for Se⁺ in Si, in PBEsol, 512 sites on a mesh changed the nearest Si's coupling by about 20%, and a weaker one by over a factor of two. Each PAW file was tested on a few small radicals or free ions, against all-electron X2C in PySCF in the same functional, with the coupling's operator by our own code. Each isotope below has VASP's error in a for the worst test with s-like spin, and for the worst with pure p or d spin, whose a comes from polarisation alone, where there was such a test. Those errors are percentages of the all-electron HSE06 value, and a positive one lies on the side away from zero. With p or d spin, much of r²SCAN's and PBEsol's difference from HSE06 in a is this error in the core's treatment, so b and the atoms' spins compare the functionals more fairly. The field gradients weren't tested in that way. Quadrupole couplings of B, Zn, Ga, Ge and In may be somewhat off. Searching 61 defects again, with three times the random moves, found a lower state at 7 of their 183 stable charges (4%).", "definitions": "Couplings are for H = S·A·I, with the state's whole spin S, and include the sign of the isotope's magnetic moment. The isotropic part a is the contact term. The axial part b is half of the dipolar principal value of largest size, so an axial tensor has a + 2b along its axis and a − b across it. At g = 2, 28.0 MHz splits a line by 1 mT. Vzz is the electric field gradient's principal value of largest size, and η is |Vxx − Vyy|/|Vzz|. In the methods other than HSE06, b and Vzz are from the principal values whose axes lie nearest to HSE06's. An atom's spin is the net spin, in electrons, of all the space that is nearer to it than to any other atom, so a vacancy's is shared among its neighbours. The parts by angular momentum are those within its PAW sphere, which misses much of a diffuse orbital and can take in some of a neighbour's. Places are in Å from the defect's middle. They and the axes are in the Cartesian frame of the primitive cell below. A small v is a vacancy.", "structure_in_HSE06": {"in_words": "One F lies between the sites, with 3 In at 2.12 to 2.59 Å and 4 O at 2.31 to 2.72 Å. One F lies between the sites, with 4 In at 2.19 to 2.55 Å and 6 O at 2.45 to 2.63 Å. Those two atoms are 5.29 Å apart. Of the host's other atoms, these have drawn apart: In–O from 2.21 to 3.20 Å.", "atoms_as_element_x_y_z_spin": ["F -0.72 2.55 -0.04 0.06", "F 0.72 -2.55 0.04 0.00", "In -0.08 0.84 -1.14 0.00", "In -0.42 3.94 1.57 0.00", "In -0.31 -1.29 1.51 0.00", "In 2.17 -1.61 -1.31 0.00", "In -0.63 -4.07 -0.94 0.00", "O 1.23 2.61 1.19 0.88", "O -1.63 -2.79 0.67 0.00", "O 0.84 -3.26 -2.30 0.00", "O 1.31 -0.14 0.13 0.01", "O -1.55 1.83 -2.29 0.00", "In 2.16 -4.07 1.50 0.00", "O 3.27 -2.66 0.21 0.00", "O -2.00 4.75 0.21 0.00", "O 0.77 -2.80 2.62 0.00", "In -2.79 3.45 -1.31 0.00", "O 0.87 -5.17 0.12 0.00", "O -1.45 2.32 2.56 0.00", "O -1.52 -0.11 0.10 0.00", "O 1.24 2.34 -2.10 0.00", "O 0.84 5.06 0.12 0.00"]}, "spin_on_all_atoms_by_element": {"HSE06": {"F": 0.06, "In": -0.02, "O": 0.96}, "DD-PBE0": {"F": 0.06, "In": -0.02, "O": 0.96}, "r²SCAN": {"F": 0.07, "In": -0.02, "O": 0.95}, "PBEsol": {"F": 0.08, "In": -0.01, "O": 0.93}}, "isotopes": {"¹⁹F": {"I": "1/2", "γ/2π_MHz/T": 40.078, "natural_abundance_percent": 100.0, "tests_on_radicals": {"with s-like spin": {"all_electron_a_in_HSE06_MHz": 999, "VASP's_error_percent": {"HSE06": -1, "r²SCAN": 7, "PBEsol": 0}}, "with pure p spin": {"all_electron_a_in_HSE06_MHz": 153, "VASP's_error_percent": {"HSE06": 32, "r²SCAN": 205, "PBEsol": 59}}, "VASP's_error_in_b_in_HSE06_percent": 1}}, "¹⁷O": {"I": "5/2", "γ/2π_MHz/T": -5.774, "Q_barn": -0.0256, "natural_abundance_percent": 0.038, "tests_on_radicals": {"with s-like spin": {"all_electron_a_in_HSE06_MHz": -275, "VASP's_error_percent": {"HSE06": 3, "r²SCAN": 15, "PBEsol": 6}}, "with pure p spin": {"all_electron_a_in_HSE06_MHz": -58.8, "VASP's_error_percent": {"HSE06": 5, "r²SCAN": 69, "PBEsol": 19}}, "VASP's_error_in_b_in_HSE06_percent": 2}}, "¹¹⁵In": {"I": "9/2", "γ/2π_MHz/T": 9.386, "Q_barn": 0.77, "natural_abundance_percent": 95.71, "tests_on_radicals": {"with s-like spin": {"all_electron_a_in_HSE06_MHz": 3007, "VASP's_error_percent": {"HSE06": -3, "r²SCAN": 0, "PBEsol": 1}}, "with pure p spin": {"all_electron_a_in_HSE06_MHz": -489, "VASP's_error_percent": {"HSE06": -3, "r²SCAN": 2, "PBEsol": -2}}, "VASP's_error_in_b_in_HSE06_percent": 0}}}, "about_the_shells": "No symmetry was imposed on the runs. The approximate point group has those of the crystal's operations that keep the nearby atoms within 0.07 Å (0.2 Å in a flexible network, if its bonds match), and the main spins and their couplings within 15%, in HSE06 or on a mesh if one was run. Spins and tensors are averaged over it, since the supercell and its k-point often have less symmetry than the defect. Where they split like nuclei by more than that, the group found is too low. A shell is the nuclei of one element that lie about as far from the defect's middle and whose principal values match within about 5% of the largest, by symmetry or by chance. Its values are their mean, and its place, neighbours and axis are those of one of them. Only the defect's own atoms, those with the most spin and the most strongly coupled are given, and none that lies nearly as close to the defect's image in the next cell. The values are for one frozen structure, whose spin can be gathered on fewer atoms than ESR finds. A real centre that hops or tunnels between like distortions shows their average, and one on another of the host's sites may differ.", "approximate_point_group": "C1", "shells": [{"nucleus": "¹⁹F", "count": 1, "role": "the defect's own", "place_Å": "-0.72 2.55 -0.04", "from_the_nearest_atom_with_the_most_spin_Å": 2.31, "neighbours": "2 In at 2.12 to 2.16 Å and 1 O at 2.31 Å", "spin_on_each_atom": {"HSE06": 0.056, "DD-PBE0": 0.057, "r²SCAN": 0.066, "PBEsol": 0.081}, "spin_in_its_sphere_in_HSE06": {"s": 0.001, "p": 0.054}, "isotropic_a_MHz": {"HSE06": 110, "DD-PBE0": 107, "r²SCAN": 115, "PBEsol": 44.1}, "core's_part_of_a_in_HSE06_MHz": -80.5, "axial_b_MHz": {"HSE06": 117, "DD-PBE0": 120, "r²SCAN": 136, "PBEsol": 156}, "principal_values_in_HSE06_MHz": [345, -7.56, -6.75], "axis_of_b_in_HSE06": "0.87 -0.08 0.49"}, {"nucleus": "¹⁹F", "count": 1, "role": "the defect's own", "place_Å": "0.72 -2.55 0.04", "from_the_nearest_atom_with_the_most_spin_Å": 5.3, "neighbours": "3 In at 2.19 to 2.26 Å and 3 O at 2.45 to 2.48 Å", "spin_on_each_atom": {"HSE06": 0.001, "DD-PBE0": 0.001, "r²SCAN": 0.001, "PBEsol": 0.002}, "spin_in_its_sphere_in_HSE06": {"p": 0.001}, "isotropic_a_MHz": {"HSE06": 0.04, "DD-PBE0": 0.07, "r²SCAN": 0.48, "PBEsol": -0.91}, "core's_part_of_a_in_HSE06_MHz": -0.76, "axial_b_MHz": {"HSE06": 1.47, "DD-PBE0": 1.52, "r²SCAN": 2.5, "PBEsol": 4.76}, "principal_values_in_HSE06_MHz": [2.99, -1.48, -1.38], "axis_of_b_in_HSE06": "0.27 0.96 0.02"}, {"nucleus": "¹⁷O", "count": 1, "role": "the one with the most spin in HSE06", "place_Å": "1.23 2.61 1.19", "neighbours": "3 In at 2.13 to 2.26 Å and 1 F at 2.31 Å", "spin_on_each_atom": {"HSE06": 0.875, "DD-PBE0": 0.869, "r²SCAN": 0.811, "PBEsol": 0.681}, "spin_in_its_sphere_in_HSE06": {"s": 0.013, "p": 0.709}, "isotropic_a_MHz": {"HSE06": -50.9, "DD-PBE0": -49.4, "r²SCAN": -101, "PBEsol": -28.7}, "core's_part_of_a_in_HSE06_MHz": 113, "axial_b_MHz": {"HSE06": -131, "DD-PBE0": -130, "r²SCAN": -123, "PBEsol": -101}, "principal_values_in_HSE06_MHz": [-313, 80.5, 79.5], "axis_of_b_in_HSE06": "0.69 0.41 0.60", "quadrupole_coupling_eQVzz/h_MHz": {"HSE06": -13.6, "DD-PBE0": -13.5, "r²SCAN": -12.3, "PBEsol": -9.12}, "η_in_HSE06": 0.06}, {"nucleus": "¹¹⁵In", "count": 1, "place_Å": "2.37 0.86 1.59", "from_the_nearest_atom_with_the_most_spin_Å": 2.13, "neighbours": "6 O at 2.07 to 2.21 Å", "spin_on_each_atom": {"HSE06": -0.005, "DD-PBE0": -0.005, "r²SCAN": -0.006, "PBEsol": -0.005}, "spin_in_its_sphere_in_HSE06": {"s": -0.004, "p": -0.006}, "isotropic_a_MHz": {"HSE06": -94.1, "DD-PBE0": -93.0, "r²SCAN": -97.6, "PBEsol": -101}, "axial_b_MHz": {"HSE06": -2.1, "DD-PBE0": -2.07, "r²SCAN": -2.42, "PBEsol": -1.9}, "principal_values_in_HSE06_MHz": [-98.3, -93.4, -90.7], "axis_of_b_in_HSE06": "-0.41 0.89 0.18", "quadrupole_coupling_eQVzz/h_MHz": {"HSE06": 179, "DD-PBE0": 178, "r²SCAN": 169, "PBEsol": 169}, "η_in_HSE06": 0.58}, {"nucleus": "¹¹⁵In", "count": 1, "place_Å": "-0.42 3.94 1.57", "from_the_nearest_atom_with_the_most_spin_Å": 2.16, "neighbours": "1 F at 2.16 Å and 6 O at 2.16 to 2.26 Å", "spin_on_each_atom": {"HSE06": -0.005, "DD-PBE0": -0.005, "r²SCAN": -0.005, "PBEsol": -0.004}, "spin_in_its_sphere_in_HSE06": {"s": -0.003, "p": -0.005, "d": -0.001}, "isotropic_a_MHz": {"HSE06": -70.1, "DD-PBE0": -69.0, "r²SCAN": -70.2, "PBEsol": -79.4}, "axial_b_MHz": {"HSE06": -1.56, "DD-PBE0": -1.5, "r²SCAN": -1.61, "PBEsol": -1.24}, "principal_values_in_HSE06_MHz": [-73.2, -69.7, -67.4], "axis_of_b_in_HSE06": "0.72 -0.69 -0.06", "quadrupole_coupling_eQVzz/h_MHz": {"HSE06": -108, "DD-PBE0": -108, "r²SCAN": -106, "PBEsol": -113}, "η_in_HSE06": 0.49}, {"nucleus": "¹¹⁵In", "count": 1, "place_Å": "2.23 3.50 -0.63", "from_the_nearest_atom_with_the_most_spin_Å": 2.26, "neighbours": "6 O at 2.12 to 2.26 Å", "spin_on_each_atom": {"HSE06": -0.003, "DD-PBE0": -0.003, "r²SCAN": -0.004, "PBEsol": -0.003}, "spin_in_its_sphere_in_HSE06": {"s": -0.003, "p": -0.004}, "isotropic_a_MHz": {"HSE06": -60.7, "DD-PBE0": -59.7, "r²SCAN": -63.7, "PBEsol": -73.6}, "axial_b_MHz": {"HSE06": -2.01, "DD-PBE0": -1.96, "r²SCAN": -2.01, "PBEsol": -1.71}, "principal_values_in_HSE06_MHz": [-64.8, -59.0, -58.4], "axis_of_b_in_HSE06": "-0.49 -0.43 0.76", "quadrupole_coupling_eQVzz/h_MHz": {"HSE06": 115, "DD-PBE0": 115, "r²SCAN": 112, "PBEsol": 118}, "η_in_HSE06": 0.68}, {"nucleus": "¹⁷O", "count": 1, "place_Å": "3.25 2.38 2.92", "from_the_nearest_atom_with_the_most_spin_Å": 2.67, "neighbours": "4 In at 2.13 to 2.20 Å", "spin_on_each_atom": {"HSE06": 0.046, "DD-PBE0": 0.048, "r²SCAN": 0.066, "PBEsol": 0.093}, "spin_in_its_sphere_in_HSE06": {"s": 0.001, "p": 0.043}, "isotropic_a_MHz": {"HSE06": -7.62, "DD-PBE0": -7.34, "r²SCAN": -10.5, "PBEsol": -4.42}, "core's_part_of_a_in_HSE06_MHz": 7.13, "axial_b_MHz": {"HSE06": -8.62, "DD-PBE0": -8.88, "r²SCAN": -11.7, "PBEsol": -15.2}, "principal_values_in_HSE06_MHz": [-24.9, 1.09, 0.91], "axis_of_b_in_HSE06": "0.77 -0.11 0.63", "quadrupole_coupling_eQVzz/h_MHz": {"HSE06": 1.3, "DD-PBE0": 1.27, "r²SCAN": 0.91, "PBEsol": 0.49}, "η_in_HSE06": 0.8}, {"nucleus": "¹¹⁵In", "count": 1, "place_Å": "4.43 0.97 4.12", "from_the_nearest_atom_with_the_most_spin_Å": 4.64, "neighbours": "6 O at 2.11 to 2.24 Å", "spin_on_each_atom": {"HSE06": 0.0, "DD-PBE0": 0.0, "r²SCAN": 0.001, "PBEsol": 0.002}, "spin_in_its_sphere_in_HSE06": {"s": -0.001, "d": 0.001}, "isotropic_a_MHz": {"HSE06": -15.8, "DD-PBE0": -15.7, "r²SCAN": -23.4, "PBEsol": -28.2}, "axial_b_MHz": {"HSE06": 1.08, "DD-PBE0": 1.14, "r²SCAN": 1.47, "PBEsol": 2.03}, "principal_values_in_HSE06_MHz": [-17.0, -16.8, -13.6], "axis_of_b_in_HSE06": "-0.54 0.69 -0.48", "quadrupole_coupling_eQVzz/h_MHz": {"HSE06": -103, "DD-PBE0": -103, "r²SCAN": -97.2, "PBEsol": -97.7}, "η_in_HSE06": 0.95}], "agreement_between_methods": {"about": "Each is against HSE06. The overlap is 1 − Σ|s − s′|/Σ(|s| + |s′|) over all atoms, and is 1 where their spins are the same. The counts and the mean are over the shells above that have a principal value of 5 MHz or more in HSE06, and the mean is of the changes' sizes, in the principal value whose axis lies nearest to that of HSE06's largest. DD-PBE0 has nearly HSE06's share of exact exchange in this host, so their agreement is little test.", "DD-PBE0": {"overlap_of_the_atoms'_spins": 0.99, "shells_with_the_same_sign_of_a": "7 of 7", "same_strongest_shell": true, "mean_change_in_the_largest_principal_value_percent": 1}, "r²SCAN": {"overlap_of_the_atoms'_spins": 0.94, "shells_with_the_same_sign_of_a": "7 of 7", "same_strongest_shell": true, "mean_change_in_the_largest_principal_value_percent": 17}, "PBEsol": {"overlap_of_the_atoms'_spins": 0.81, "shells_with_the_same_sign_of_a": "7 of 7", "same_strongest_shell": true, "mean_change_in_the_largest_principal_value_percent": 27}}, "host_crystal": {"space_group": "Ia-3", "primitive_cell_Å": ["5.0785 5.0785 5.0785", "5.0785 -5.0785 -5.0785", "-5.0785 5.0785 -5.0785"], "supercell_matrix": [[-1, 1, 0], [-1, -1, -2], [-1, -2, -1]], "nearest_image_Å": 14.4}, "run_times": ["a rough start in PBEsol or PBEsol+U, an HSE06 relaxation, and the couplings in HSE06 and then in the three other methods, in VASP (162 atoms): 4,551 s on 32 vCPUs (Intel Xeon)."]}